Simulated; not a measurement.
{"formula": "Ag3Zn2", "space_group": "C2/c", "property": "relaxed structure and formation energy", "method": {"name": "r²SCAN", "program": "dft", "known_error": "On alloys and other crystals with few anions or none in our tests, it missed measured formation enthalpies by 0.05 eV per atom and volumes by 1.5% on average. Its competing phases and elements may have used any of our builds. Put on one zero, their energies agreed within 0.13 meV per atom in nine of ten, but about one magnetic run in fifty ended in another state."}, "notes": ["A learned potential took the relaxation's first steps, and DFT finished it. No distortion of lower symmetry was looked for, except any that an order of spins or orbitals brings, so the crystal may be unstable against one.", "The hull is built from a list of measured and predicted phases of these elements, in the same method. Most of those were relaxed by a learned potential and then loosely by DFT, which in a few left the potential's cell as it was.", "In our tests the cohesive energies of 22 transition metals missed by 0.4 eV per atom on average, and a compound carries its elements' errors in proportion.", "The states at the Fermi level are averaged over about 0.1 eV.", "A label such as Ag1 counts that element's sites, in the structure's order.", "The formation energy is relative to fcc Ag and hcp Zn."], "structure": {"cell": {"a": 9.724, "b": 4.711, "c": 7.398, "beta": 110.11}, "sites": [["Ag", "4e", 0, 0.2036, 0.25], ["Ag", "8f", 0.189, 0.1892, 0.6467], ["Zn", "8f", 0.1055, 0.3105, 0.9541]], "relaxed_in": "r²SCAN", "before_relaxation": {"source": "a calculated one from the Alexandria database", "space_group": "C2/c", "cell": {"a": 9.879, "b": 4.827, "c": 7.401, "beta": 110.22}, "sites": [["Ag", "4e", 0, 0.1959, 0.25], ["Ag", "8f", 0.1913, 0.1815, 0.6476], ["Zn", "8f", 0.1043, 0.3188, 0.9543]]}}, "values": {"formation_energy_eV_per_atom": -0.025, "energy_above_hull_meV_per_atom": 17, "cohesive_energy_eV_per_atom": 2.34, "band_gap_eV": 0.0, "states_at_fermi_level_per_eV_per_atom": 0.26, "unenhanced_sommerfeld_coefficient_mJ_per_K2_per_mol_of_atoms": 0.61, "density_g_per_cm3": 9.48, "volume_Å3_per_atom": 15.91, "magnetic_order": "none", "dimensions_of_bonding": 3, "is_polar": false, "nearest_neighbours_Å": {"Zn–Zn": 2.72, "Ag–Zn": 2.73}, "neighbours": {"Ag1": "6 Zn (2 at 2.74, 2 at 2.76 and 2 at 2.85 Å) and 6 Ag (2 at 2.88, 2 at 2.89 and 2 at 2.90 Å) [anticuboctahedron]", "Ag2": "6 Zn at 2.73 to 2.96 Å and 6 Ag at 2.84 to 2.90 Å [anticuboctahedron]", "Zn": "3 Zn (1 at 2.72, 1 at 2.97 and 1 at 3.01 Å) and 9 Ag at 2.73 to 2.96 Å [anticuboctahedron]"}, "lowest_mixture_of_other_formulas": [{"formula": "Ag2Zn", "space_group": "P-62m", "share_of_atoms": 0.675, "formation_energy_eV_per_atom": -0.038, "structure_is_from": "Alexandria"}, {"formula": "Ag6Zn7", "space_group": "R-3m", "share_of_atoms": 0.325, "formation_energy_eV_per_atom": -0.052, "structure_is_from": "Alexandria"}], "energy_above_that_mixture_meV_per_atom": 17}, "notes_on_the_results": {"notes": ["Another structure of this formula, one from Alexandria in space group Fdd2, lies 5 meV per atom above the crystal, which counts as a tie, and has nearly the same volume.", "No lower state came from starting with parallel spins."]}, "run_times": {"relaxation_and_ground_state": ["The learned potential PET-MAD, first guess at the structure, which DFT may not use (10 atoms): 9 s on 4 vCPUs (AMD EPYC).", "r²SCAN single point, 2 runs (10 atoms): 26 s (240 k-points, light settings) and 31 s (72 k-points, spin-polarised) on 4 vCPUs (Intel Xeon).", "r²SCAN single point, 3 runs (10 atoms): from 9 s (240 k-points, spin-polarised, light settings) to 19 s (576 k-points) on 16 vCPUs (Intel Xeon), summing to 40 s.", "r²SCAN relaxation, 2 runs (10 atoms): 26 s (240 k-points, 8 steps) and 35 s (576 k-points, 6 steps) on 16 vCPUs (Intel Xeon).", "r²SCAN single point with band energies (10 atoms, 288 k-points, bands at 424 k-points): 13 s on 16 vCPUs (Intel Xeon).", "Together these used 35 vCPU-minutes."]}}